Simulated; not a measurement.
{"formula": "CdSbSe2Cl", "space_group": "C2/m", "property": "spin–orbit splittings at the band edges", "method": {"name": "r²SCAN with spin–orbit coupling", "program": "dft", "known_error": "In our tests on 11 semiconductors with no atom heavier than tellurium, r²SCAN's split-off energies were typically 5% under the measured ones (in Carrier and Wei, arXiv:cond-mat/0403409), while its gaps are usually too narrow, and its spin splittings have had only one test against measurement (Sakano et al., arXiv:1205.3005)."}, "notes": ["The bands, and so the gap, were made self-consistent with spin–orbit coupling, with no atom moved.", "The crystal has an inversion, which with time reversal keeps every level twofold, so no band's spins are split.", "Coordinates of k are in the reciprocal axes of the conventional cell.", "The remaining notes are on the crystal's structure and ground state.", "The gap in r²SCAN+rVV10 is typically 20 to 30% too narrow, by our tests."], "structure": {"cell": {"a": 13.297, "b": 4.001, "c": 9.854, "beta": 92.56}, "sites": [["Cd", "2a", 0, 0, 0], ["Cd", "2c", 0, 0, 0.5], ["Sb", "4i", 0.2768, 0, 0.3055], ["Se", "4i", 0.0906, 0, 0.7517], ["Se", "4i", 0.3571, 0, 0.5542], ["Cl", "4i", 0.3795, 0, 0.917]], "relaxed_in": "r²SCAN+rVV10", "starting_structure": "a calculated one, made by putting other elements into a structure from the Materials Project or the Crystallography Open Database and relaxing it with the learned potential PET-OMat"}, "values": {"r²SCAN_gap_without_the_coupling_eV": 1.49, "r²SCAN_gap_with_the_coupling_eV": 1.43, "valence_top_at": "zone-boundary point k = (1, 0, 0)", "conduction_bottom_at": "zone-boundary point k = (1, 0, 0)", "valence_spin_splitting_meV": 0, "valence_spin_splitting_coefficient_α_eV_Å": 0, "conduction_spin_splitting_meV": 0, "conduction_spin_splitting_coefficient_α_eV_Å": 0}, "ground_state": {"method": "r²SCAN+rVV10", "program": "dft", "energy_above_hull_meV_per_atom": 12, "magnetic_order": "none"}, "notes_on_the_results": {"notes": ["Without the coupling, neither edge is a threefold level that lies clear of the other bands, so no split-off energy is given."]}, "run_times": {"this_property": ["r²SCAN single point, 2 runs (10 atoms): 9 s (40 k-points) and 21 s (162 k-points) on 4 vCPUs (Intel Xeon 6975P-C).", "r²SCAN single point with band energies, 2 runs (10 atoms, 40 k-points): 12 s (bands at 17 k-points) and 26 s (bands at 100 k-points) on 4 vCPUs (Intel Xeon).", "r²SCAN+SOC single point with band energies (10 atoms, 40 k-points, with a search for the band edges over many further k-points): 16 s on 16 vCPUs (Intel Xeon).", "Together these used 8.8 vCPU-minutes."]}}